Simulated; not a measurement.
{"formula": "La4CuAl3O12", "space_group": "Im-3m", "property": "band gap and magnetic moments under pressure", "method": {"name": "r²SCAN, from cells of slightly less and more volume with the shape and atoms relaxed, at 0 K", "program": "dft", "known_error": "In our tests of r²SCAN on nine mostly stiff crystals without moments, the gap's dE/d ln V was on average 1.0 eV from the measured one and its dE/dP 7 meV per GPa, though a soft crystal's error per GPa can be many times that, and those tests say nothing of a magnet's slopes."}, "notes": ["The remaining notes are on the crystal's structure and ground state.", "r²SCAN can choose the wrong magnetic order, or give one to a crystal that really has none."], "caution": "The crystal's structure or ground state is in some doubt; see the notes after the results.", "values": {"gap_slope_with_pressure_meV_per_GPa": 10.1, "gap_slope_with_log_volume_eV": -2.08, "least_direct_gap_slope_with_log_volume_eV": null, "log_moment_slope_with_log_volume": 0.04, "hydrostatic_bulk_modulus_GPa": 206}, "structure": {"cell": {"a": 7.61}, "sites": [["La", "8c", 0.25, 0.25, 0.25], ["Cu", "2a", 0, 0, 0], ["Al", "6b", 0, 0.5, 0.5], ["O", "12d", 0.25, 0, 0.5], ["O", "12e", 0.255, 0, 0]], "relaxed_in": "r²SCAN", "starting_structure": "a calculated one from the Alexandria database"}, "ground_state": {"method": "r²SCAN", "program": "dft", "energy_above_hull_meV_per_atom": 37, "band_gap_eV": 1.45, "magnetic_order": "antiferromagnetic"}, "notes_on_the_results": {"notes": ["With 2% less and more volume (steps of 0.02 in ln V), and the shape and atoms relaxed, in the same magnetic order, the pressure changes by +4.29 and −3.94 GPa, which is a bulk modulus of 206 GPa.", "The r²SCAN gap changes by +41 meV when squeezed and by −43 meV when stretched, so dE/d ln V is −2.08 eV and dE/dP is 10.1 meV per GPa.", "The least direct gap is given no slope, since the cell folds the bands of a smaller one.", "The integral of the spin density's size, which is 0.11 μB per atom, changes by −0.08% when squeezed and by +0.07% when stretched, so d ln m/d ln V is 0.04.", "The remaining notes are on the crystal's structure and ground state.", "Without a U, the gap in r²SCAN of a compound with moments on an open d shell can be several times too narrow."]}, "run_times": {"this_property": ["r²SCAN relaxation in a fixed cell, 6 runs (40 atoms, 96 k-points, spin-polarised): from 30 s (1 step) to 42 s (3 steps) on 16 vCPUs (AMD EPYC), summing to 3.5 min.", "r²SCAN single point with band energies, 3 runs (40 atoms, 96 k-points, bands at 25 k-points, spin-polarised): 30 to 34 s each on 16 vCPUs (AMD EPYC), summing to 95 s.", "Together these used 81 vCPU-minutes."]}}